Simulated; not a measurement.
{"formula": "CaSn(AsO4)2", "space_group": "C2/m", "property": "phonon spectrum", "method": {"name": "harmonic phonons by finite displacements in r²SCAN", "program": "Our DFT code for the forces and phonopy 4.13 for the interpolation, with our own scripts for the force constants and sums", "known_error": "In our tests of r²SCAN, 11 of 136 crystals with a measured structure had an imaginary mode, and in 7 crystals whose lowest mode was at 20i to 73i cm⁻¹, VASP's lay within 9 cm⁻¹ of it."}, "notes": ["The force constants are from frozen waves at 6 distinct wavevectors, on a superlattice that is at least 9 Å across.", "The LO–TO splitting is from Born charges and ε∞ found by perturbation theory in our DFT code with r²SCAN.", "The optical frequencies at Γ are without the shift of the longitudinal modes.", "The zone's boundary is listed only where a wave doubles the cell.", "The dispersion's lines are in the reciprocal axes of the conventional cell, and run from Γ up to the wave that doubles the primitive cell. A point with * is interpolated, which is least sure for the lowest branches, and can make a real mode imaginary. At ζ = 0 the longitudinal modes have their shift for that direction. On a superlattice under 10 Å across, a low mode with * can be off by half or more, as one was in our test of HfVGe.", "A negative frequency is an imaginary one.", "Wavevectors q are in the reciprocal axes of the conventional cell.", "The values leave out spin–orbit coupling.", "The remaining notes are on the crystal's structure and ground state.", "The gap in r²SCAN is typically 20 to 30% too narrow, by our tests."], "caution": "Some of these results are doubtful; see the notes after them.", "structure": {"cell": {"a": 8.125, "b": 5.541, "c": 7.226, "beta": 91.38}, "sites": [["Ca", "2a", 0, 0, 0], ["Sn", "2c", 0, 0, 0.5], ["As", "4i", 0.3638, 0, 0.7288], ["O", "4i", 0.2466, 0, 0.5331], ["O", "4i", 0.2788, 0, 0.9328], ["O", "8j", 0.0157, 0.2465, 0.2842]], "relaxed_in": "r²SCAN", "starting_structure": "a calculated one, made by putting other elements into a structure from the Materials Project or the Crystallography Open Database and relaxing it with the learned potential PET-OMat"}, "values": {"has_imaginary_modes": true, "most_imaginary_frequency_cm-1": -38, "most_imaginary_at": "q = (0, 0, 1/2)", "highest_frequency_cm-1": 961, "optical_frequencies_at_gamma_cm-1": [32, 127, 136, 149, 158, 180, 180, 181, 189, 242, 246, 271, 284, 315, 318, 345, 346, 352, 383, 413, 430, 432, 458, 520, 548, 737, 750, 775, 801, 878, 881, 911, 946], "highest_longitudinal_frequency_at_gamma_cm-1": 961, "frequencies_at_zone_boundary_cm-1": {"q = (0, 0, 1/2)": [-38, 57, 68, 81, 112, 113, 125, 143, 192, 192, 205, 216, 234, 254, 263, 267, 316, 329, 349, 350, 357, 382, 413, 433, 441, 458, 550, 573, 736, 751, 774, 805, 880, 890, 952, 954], "q = (1, 0, 1/2)": [20, 70, 105, 117, 134, 134, 149, 167, 169, 187, 197, 219, 230, 231, 232, 258, 294, 302, 338, 359, 361, 392, 441, 444, 462, 466, 513, 555, 738, 755, 825, 844, 868, 907, 921, 928], "q = (1, 0, 0)": [42, 43, 101, 108, 125, 137, 147, 150, 178, 185, 202, 207, 208, 241, 267, 282, 284, 303, 322, 347, 381, 401, 434, 447, 458, 469, 525, 542, 738, 754, 828, 841, 867, 908, 923, 928], "q = (1/2, 1/2, 0)": [45, 70, 92, 121, 141, 151, 155, 170, 181, 193, 200, 228, 234, 253, 267, 283, 285, 321, 324, 350, 370, 375, 413, 452, 461, 470, 505, 543, 761, 784, 802, 831, 879, 910, 918, 927], "q = (1/2, 1/2, 1/2)": [82, 87, 105, 116, 127, 137, 163, 177, 184, 198, 206, 216, 224, 254, 266, 274, 294, 308, 332, 348, 365, 369, 417, 444, 455, 481, 522, 537, 761, 780, 810, 829, 872, 897, 927, 933]}, "dispersion_cm-1": {"(ζ, 0, 0)": {"ζ = 0": [0, 0, 0, 32, 127, 136, 149, 158, 180, 181, 181, 189, 246, 259, 284, 284, 315, 341, 346, 351, 352, 383, 413, 432, 457, 479, 521, 548, 737, 750, 775, 842, 881, 899, 941, 946], "ζ = 1/2*": [33, 53, 67, 73, 135, 137, 142, 148, 172, 188, 189, 201, 239, 246, 262, 283, 299, 322, 335, 350, 370, 392, 429, 433, 464, 473, 513, 554, 737, 754, 797, 843, 878, 903, 931, 938], "ζ = 1": [42, 43, 101, 108, 125, 137, 147, 150, 178, 185, 202, 207, 208, 241, 267, 282, 284, 303, 322, 347, 381, 401, 434, 447, 458, 469, 525, 542, 738, 754, 828, 841, 867, 908, 923, 928]}, "(0, ζ, 0)": {"ζ = 0": [0, 0, 0, 74, 127, 143, 149, 158, 180, 180, 181, 199, 242, 271, 284, 306, 315, 318, 345, 352, 380, 383, 413, 430, 432, 457, 520, 548, 737, 775, 801, 873, 878, 881, 911, 946], "ζ = 1/2*": [74, 79, 98, 116, 134, 145, 157, 160, 181, 201, 202, 231, 233, 248, 270, 284, 300, 305, 332, 334, 372, 377, 423, 445, 459, 470, 523, 529, 769, 777, 802, 848, 868, 904, 917, 929], "ζ = 1": [42, 43, 101, 108, 125, 137, 147, 150, 178, 185, 202, 207, 208, 241, 267, 282, 284, 303, 322, 347, 381, 401, 434, 447, 458, 469, 525, 542, 738, 754, 828, 841, 867, 908, 923, 928]}, "(0, 0, ζ)": {"ζ = 0": [0, 0, 0, 32, 127, 136, 150, 158, 180, 181, 189, 194, 243, 246, 284, 286, 315, 323, 346, 352, 356, 383, 413, 432, 440, 457, 548, 573, 737, 750, 775, 803, 881, 890, 946, 958], "ζ = 1/4*": [-17, 36, 41, 54, 126, 130, 131, 150, 177, 190, 203, 207, 239, 246, 275, 278, 316, 327, 348, 351, 357, 383, 413, 432, 441, 458, 549, 573, 737, 751, 775, 804, 881, 890, 948, 957], "ζ = 1/2": [-38, 57, 68, 81, 112, 113, 125, 143, 192, 192, 205, 216, 234, 254, 263, 267, 316, 329, 349, 350, 357, 382, 413, 433, 441, 458, 550, 573, 736, 751, 774, 805, 880, 890, 952, 954]}}, "density_of_states": {"bin_width_cm-1": 50, "percent_of_modes": [1, 7, 9, 11, 9, 8, 8, 7, 6, 5, 5, 1, 0, 0, 1, 5, 4, 4, 7, 0], "percent_imaginary": 0.1}, "mean_frequency_cm-1": null, "zero_point_energy_meV_per_atom": null, "vibrational_entropy_J_per_K_mol_atoms": null, "isochoric_heat_capacity_J_per_K_mol_atoms": null}, "ground_state": {"method": "r²SCAN", "program": "our DFT code", "energy_above_hull_meV_per_atom": 36, "magnetic_order": "none"}, "notes_on_the_results": {"notes": ["There are imaginary modes at 1 of the 6 wavevectors that were calculated. The lowest calculated mode is 38i cm⁻¹ at q = (0, 0, 1/2). It has 56% of its kinetic energy on O and 44% on Ca, and moves the atoms mostly along b. So the crystal would distort at 0 K, unless zero-point motion prevents it. Heat can make such a structure stable, which harmonic phonons can't show.", "The sums over the modes don't count as values, since they need every mode to be real. With every imaginary mode, which is 0.1% of all, taken as a real one of the same size, the sums over the zone give a mean frequency of 400 cm⁻¹, a zero-point energy of 74.4 meV per atom, and at 298 K an entropy of 19.5 and a heat capacity of 18.1 J/(K·mol of atoms). The lowest gap in the spectrum runs from 401 to 412 cm⁻¹."]}, "run_times": {"this_property": ["Our DFT code, r²SCAN single point, 27 runs (12 atoms, 128 k-points): 13 to 25 s each on 4 vCPUs (AMD EPYC), summing to 9.1 min.", "Our DFT code, r²SCAN single point, 74 runs (24 atoms, 64 k-points): 10 to 18 s each on 16 vCPUs (AMD EPYC), summing to 17 min.", "Our DFT code, r²SCAN DFPT permittivity and Born charges with their ground state (12 atoms, 64 k-points, further k-points of its own for the field's response): 13 s on 16 vCPUs (AMD EPYC).", "phonopy, phonon spectrum and thermal properties from given force constants (12 atoms): 8 s on 4 vCPUs (Intel Xeon).", "phonopy, phonon density of states from given force constants (12 atoms): 3 s on 4 vCPUs (Intel Xeon).", "phonopy, phonon dispersion from given force constants (12 atoms): 1 s on 4 vCPUs (Intel Xeon).", "Together these used 5.1 vCPU-hours."]}}